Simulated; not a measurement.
{"subject": "Diffusion of one Mn adatom on Ta(110) under 3% of biaxial tension", "series": ["Adatoms on Ta(110) under 3% of biaxial tension, in which the adatom changes", "Mn adatoms on Ta(110), under strain, in which the biaxial strain changes"], "substrate": "The cell has Ta₆₄ and one adatom, in 11.75 × 11.75 Å at 109°, and is 22.5 Å high. It was cut from the bcc crystal (a = 3.294 Å in r²SCAN+rVV10), with close-packed rows along x, and its lowest 32 atoms are held. The clean slab was relaxed in each semilocal method, also from one random shake, which found nothing lower by over 0.02 eV. No other reconstruction was tried, whatever the real face does.", "method": {"r²SCAN+rVV10": "Plane-wave PAW in the DFT code, with a cutoff of 510 eV (the middle of a smooth one), 3 × 3 k-points centred on Γ, Gaussian smearing of 0.15 eV extrapolated to zero, and a dipole correction. Spin is collinear, with a free moment. Each site and saddle is converged to 0.03 eV/Å on DFT's own forces, and each saddle's DFT curvature along its path is negative or nearly zero, unless a doubt says otherwise. Forces had an SCF tolerance of 1e-6 eV an atom, which is looser than the default. Each energy had the default, and the program's search for lower electronic states.", "PBEsol": "Converged in the same way at its own lattice constant (-0.4%), with a cutoff of 420 eV. Its points began at r²SCAN+rVV10's, and it had no search of its own for other sites or paths.", "RPBE": "Converged in the same way at its own lattice constant (+1.4%), with a cutoff of 420 eV. r²SCAN+rVV10's points didn't give its barriers, so it had a search of its own, from those paths.", "search": "The learned potential PET-OMat-S v1.0.0, corrected to this case's 47 r²SCAN+rVV10 points, proposed the structures. From 7 unlike places it found 1 site and traced 2 paths between sites, and 1 exchange with one surface atom, of which DFT followed the lowest if it came within about 0.6 eV of the hops. Every energy here is DFT's, but which sites a saddle joins, and the stability of each point in other directions, rest on that corrected potential. An exchange that DFT didn't follow can still end far below the adatom's lowest site.", "left_out": "The energies have no zero-point or thermal part, and no spin–orbit coupling. The cell is neutral, and the surface has no defects but those named."}, "known_errors": ["No measurement on a strained, capped, alloyed or partly covered metal was compared. Against 87 measured barriers on flat faces, mostly of metals, r²SCAN+rVV10's median error is 26% (0.08 eV), more often too high than too low, which misses our mark of 20%. Between cases that share an adatom or a substrate and differ by over 0.1 eV, it has the right order in 169 of 186 pairs, with a mean error of 47% of the mean difference. The measurements have errors too, and those of different laboratories sometimes differ severalfold. On the 67 that all three have, the median errors are 25% in r²SCAN+rVV10, 26% in PBEsol and 19% in RPBE.", "Against 26 measured adsorption energies of metal atoms, nearly all on metals, r²SCAN+rVV10's median error is 26% (0.53 eV; always guessing the measured median gives 15%), and it binds too strongly in 21. That misses our mark of 10%.", "A harder search from other starts, begun on another potential, was made for 24 random cases of this sort. It changed none of 31 barriers by over 0.03 eV, and 2 more had a value in only one of the searches. Rearranged structures are only met by chance, and it met one over 0.1 eV below the usual search's lowest in 1 of those cases. In one its lowest site was 1.6 eV (20%) higher.", "In 15 random cases on flat metals, two more layers with a finer k-mesh and more vacuum changed barriers by a mean of 0.01 eV (2% of their mean size) and at most 0.03 eV, and adsorption energies by a mean of 0.04 eV (1% or less of their mean size) and at most 0.14 eV. In 1 case the larger cell gave no barrier. In one more the two cells' lowest sites were unlike structures, 2.8 eV apart.", "In 11 random cases on flat metals, a wider cell changed barriers by a mean of 0.01 eV (3% of their mean size) and at most 0.07 eV, and adsorption energies by a mean of 0.04 eV (1% of their mean size) and at most 0.11 eV. In one more the two cells' lowest sites were unlike structures, 1.1 eV apart."], "meanings": "An adsorption energy is from the clean slab and the free atom, and is negative where the atom binds. A barrier for hopping is the highest saddle on the lowest route that was found from the adatom's lowest site to a copy of it, less that site's energy. A structure counts as rearranged, and not as a site, if an atom of the slab has left its place, or if the adatom lies over 2 Å below where it would touch the slab from above (by covalent radii).", "energies_eV": {"barrier for hopping, in the easiest direction": {"r²SCAN+rVV10": 0.364, "PBEsol": 0.453, "RPBE": 0.381}, "adsorption energy": {"r²SCAN+rVV10": -3.454, "PBEsol": -3.836, "RPBE": -3.005}}, "agreement_between_methods": ["The barrier for hopping spans 0.089 eV among these 3 methods, or 22% of their mean size.", "The adsorption energy spans 0.831 eV among these 3 methods, or 24% of their mean size.", "They agree on the sign of each energy that more than one of them gives."], "rates_per_second": {"about": "At 25, 100, 250 and 400 °C, for crossing one copy of that saddle from the site that its barrier counts from, by transition-state theory with no tunnelling or recrossing. Every method takes r²SCAN+rVV10's prefactors, which treat the adatom alone, on a held slab, as a quantum harmonic oscillator. The prefactors haven't been checked against measurements, and an error of 0.1 eV in a barrier changes a rate 49-fold at 25 °C and 5.6-fold at 400 °C.", "hopping, in the easiest direction": {"prefactor": "2.8e12, 2.8e12, 2.8e12, 2.8e12 (from vibrations of 2.1, 3.7 and 4.9 THz at the site, and 2.8 and 4.9 THz across the saddle)", "r²SCAN+rVV10": "2.0e6, 3.4e7, 8.6e8, 5.2e9", "PBEsol": "6.1e4, 2.1e6, 1.2e8, 1.1e9", "RPBE": "1.0e6, 2.0e7, 5.9e8, 3.9e9", "fastest_over_slowest": "32, 16, 7.2, 4.6"}}, "routes_in_r²SCAN+rVV10": {"barrier for hopping, in the easiest direction": "Routes of this height span the whole plane. On the corrected potential one of them has 1 move, of 2.9 Å, and advances by (2.9, 0.0) Å."}, "sites_and_saddles_in_r²SCAN+rVV10": {"lowest site": {"place": "a long bridge (the lattice's own site)", "nearest_neighbours_A": "2 Ta at 2.64, 2 Ta at 3.01", "height_over_the_clean_slab's_outermost_atom_A": 1.94, "most_displaced_atom_of_the_slab": "Ta, by 0.09 Å", "adatom's_Bader_charge_e": -0.06, "adatom's_Hirshfeld_moment_muB": 4.13, "cell's_moment_muB": 3.46, "change_in_the_work_function_eV": -0.37, "atoms_around_the_adatom_A": "Mn 0.00 0.00 0.00; Ta 1.03 1.45 -1.95; Ta -1.03 -1.46 -1.95; Ta -1.91 1.35 -1.89; Ta 1.91 -1.35 -1.89; Ta 0.00 0.00 -4.09"}, "saddle of the hop": {"energy_over_the_lowest_site_eV": 0.364, "place": "a short bridge", "nearest_neighbours_A": "2 Ta at 2.64", "height_over_the_clean_slab's_outermost_atom_A": 2.11, "most_displaced_atom_of_the_slab": "Ta, by 0.11 Å", "adatom's_Bader_charge_e": 0.02, "adatom's_Hirshfeld_moment_muB": 4.41, "cell's_moment_muB": 3.69, "change_in_the_work_function_eV": -0.46, "adatom's_rough_share_of_the_motion_along_the_path": 0.97, "atoms_around_the_adatom_A": "Mn 0.00 0.00 0.00; Ta 0.53 -1.44 -2.15; Ta -0.53 1.44 -2.15; Ta 2.38 1.34 -2.04; Ta -2.38 -1.34 -2.04; Ta 3.46 -1.39 -2.09; Ta -3.46 1.39 -2.09"}}, "in_the_other_searches": {"RPBE": {"lowest site": {"place": "a long bridge (the lattice's own site)", "nearest_neighbours_A": "2 Ta at 2.62, 2 Ta at 3.00", "size_of_the_adatom's_moment_muB": 3.73}, "saddle of the easiest hop": {"place": "a short bridge", "nearest_neighbours_A": "2 Ta at 2.62", "size_of_the_adatom's_moment_muB": 4.04}}}, "clean_surface": {"work_function_eV": {"r²SCAN+rVV10": 4.86, "PBEsol": 4.77, "RPBE": 4.53}, "top_layer's_d_band_centre_from_the_Fermi_level_eV": {"r²SCAN+rVV10": {"Ta": 1.22}}}, "free_atom": {"moment_muB": {"r²SCAN+rVV10": 5.0, "PBEsol": 5.0, "RPBE": 5.0}}, "run_times": ["r²SCAN+rVV10 relaxation of a bulk metal in the DFT code (1 atoms): 12 s on 8 vCPUs (AMD EPYC).", "r²SCAN+rVV10 relaxation of a clean slab (64 atoms): 2,975 s on 16 vCPUs (AMD EPYC).", "search for sites and paths on the learned potential PET-OMat-S v1.0.0 (65 atoms): 85 s on 8 vCPUs (AMD EPYC).", "r²SCAN+rVV10 single points that steer the search in the DFT code, 4 runs (65 atoms): 44 to 48 s each on one H100.", "search for sites and paths on the learned potential PET-OMat-S v1.0.0, corrected to the DFT points so far, 9 runs (65 atoms): 119 to 1,332 s each on 8 vCPUs (AMD EPYC, Intel Xeon).", "r²SCAN+rVV10 points that settle a minimum, and its search for lower states, in the DFT code, 2 runs (65 atoms): 93 to 155 s each on one H100.", "r²SCAN+rVV10 points that settle a saddle, and its search for lower states, in the DFT code, 3 runs (65 atoms): 197 to 415 s each on one H100.", "r²SCAN+rVV10 single point of a clean slab, with the search for lower states, in the DFT code (64 atoms): 3,305 s on 16 vCPUs (AMD EPYC).", "r²SCAN+rVV10 states of a free atom in the DFT code (1 atoms): 39 s on 8 vCPUs (AMD EPYC).", "r²SCAN+rVV10 single points for the adatom's vibrations in the DFT code, 2 runs (65 atoms): 68 to 82 s each on one H100.", "PBEsol relaxation of a bulk metal in the DFT code (1 atoms): 8 s on 8 vCPUs (AMD EPYC).", "PBEsol relaxation of a clean slab, 2 runs (64 atoms): 25 to 682 s each on 16 vCPUs (AMD EPYC, Intel Xeon).", "PBEsol single point of a clean slab, with the search for lower states, in the DFT code (64 atoms): 554 s on 16 vCPUs (AMD EPYC).", "PBEsol states of a free atom in the DFT code (1 atoms): 10 s on 8 vCPUs (AMD EPYC).", "PBEsol points that settle a saddle, and its search for lower states, in the DFT code (65 atoms): 176 s on one H100.", "PBEsol points that settle a minimum, and its search for lower states, in the DFT code (65 atoms): 49 s on one H100.", "RPBE relaxation of a bulk metal in the DFT code (1 atoms): 9 s on 8 vCPUs (AMD EPYC).", "RPBE relaxation of a clean slab, 2 runs (64 atoms): 85 to 643 s each on 16 vCPUs (AMD EPYC, Intel Xeon).", "RPBE single point of a clean slab, with the search for lower states, in the DFT code (64 atoms): 611 s on 16 vCPUs (AMD EPYC).", "RPBE states of a free atom in the DFT code (1 atoms): 13 s on 8 vCPUs (AMD EPYC).", "RPBE points that settle a saddle, and its search for lower states, in the DFT code, 9 runs (65 atoms): 34 to 236 s each on one H100.", "RPBE points that settle a minimum, and its search for lower states, in the DFT code, 2 runs (65 atoms): 58 to 68 s each on one H100.", "RPBE single points that steer the search in the DFT code (65 atoms): 18 s on one H100."]}